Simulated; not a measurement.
{"formula": "Cu2ZrTe3", "space_group": "C2/m", "property": "orbital make-up of the electronic states", "method": {"name": "r²SCAN+rVV10, with Löwdin's projections of the states", "program": "our DFT code", "known_error": "In our tests on 61 crystals, our DFT code and VASP agreed within 0.05 eV on a centre and 1 point on a share nine times in ten, but another choice of orbitals often changes a share by 10 to 60% of itself, and typically moves a centre by 0.1 eV, or by 0.3 for an early metal's d and 0.7 for a metal's p."}, "notes": ["Our DFT code projects the states on free atoms' orbitals, made orthogonal by Löwdin's method, and our own script averages over energy, so counts and shares are approximate.", "A shell's centre is the mean energy of the middle 80% of its filled states, over all its element's atoms, and its marks are the means around their 10% and 90% points. Its count includes its share of the bonds, so a formally empty shell has one too.", "Energies are from the Fermi level, and states are counted down to −12 eV, or −17 for Zr 4d, Te 5s and Te 5p. A shell may have gaps between its marks, so its centre is a mean and needn't be a level. Weight in a distant band can pull a mark far out, and the centre too.", "Densities of states are of both spins, and are converged to about 5%, except beside narrow peaks and in dips. Those at the Fermi level are averaged over about 0.1 eV, so beside a steep edge they take in its tail.", "The rest of the states lies in shells that aren't named, such as most elements' outer s, or in no orbital, as between the atoms. Most metals' empty p shells aren't projected on, so their neighbours' counts and shares take in part of that weight.", "These states are calculated without spin–orbit coupling, which would split Te 5p.", "The remaining notes are on the crystal's structure and ground state.", "r²SCAN+rVV10 puts Cu's and Ag's filled d levels too high, so such a compound's gap is typically 0.6 to 1.1 eV too narrow, and can close."], "structure": {"cell": {"a": 20.375, "b": 4.062, "c": 7.289, "beta": 98.83}, "sites": [["Cu", "4i", 0.0487, 0, 0.1482], ["Cu", "4i", 0.2857, 0, 0.576], ["Zr", "4i", 0.3539, 0, 0.9493], ["Te", "4i", 0.079, 0, 0.8171], ["Te", "4i", 0.2499, 0, 0.2204], ["Te", "4i", 0.4154, 0, 0.6372]], "relaxed_in": "r²SCAN+rVV10", "starting_structure": "a calculated one from the Materials Project"}, "values": {"filled_shells": {"Cu 3d": {"electrons_per_atom": 9.8, "centre_eV": -3.08, "lower_mark_eV": -4.2, "upper_mark_eV": -1.8}, "Zr 4d": {"electrons_per_atom": 3.0, "centre_eV": -3.01, "lower_mark_eV": null, "upper_mark_eV": -1.1}, "Te 5s": {"electrons_per_atom": 1.8, "centre_eV": -11.78, "lower_mark_eV": -12.5, "upper_mark_eV": -8.1}, "Te 5p": {"electrons_per_atom": 4.5, "centre_eV": -3.36, "lower_mark_eV": -5.5, "upper_mark_eV": -1.2}}, "states_at_the_fermi_level_per_eV_per_atom": 0.024, "mean_states_per_eV_per_atom_in_ranges_from_the_fermi_level": {"−1.5 to 0 eV": 0.43, "−0.3 to 0 eV": 0.023, "0 to 0.3 eV": 0.072, "0 to 1.5 eV": 0.42}, "shares_at_the_fermi_level_percent": {"Zr 4d": 62, "Te 5p": 22, "Cu 3d": 7, "Te 5s": 1, "the rest": 8}, "states_at_the_fermi_level_per_eV_per_atom_of_its_element": {"Cu 3d": 0.005, "Zr 4d": 0.089, "Te 5s": 0.001, "Te 5p": 0.011}}, "ground_state": {"method": "r²SCAN+rVV10", "program": "our DFT code", "energy_above_hull_meV_per_atom": 0, "magnetic_order": "none"}, "notes_on_the_results": {"notes": ["Part of Zr 4d lies far down, among the s bands, which pull its lower mark down to −7.6 eV, so that isn't given as a value.", "Within 1.5 eV of the Fermi level the density of states, per eV and atom and averaged over about 0.1 eV, is highest (1.00) at the lower end of that range. Within 1.5 eV of the Fermi level it is lowest (0.017) at −0.05 eV."]}, "run_times": {"this_property": ["Our DFT code, r²SCAN+rVV10 single point with density of states (12 atoms, 405 k-points, 2,601-point k-mesh for the density of states): 2.3 min on 16 vCPUs (AMD EPYC)."]}}